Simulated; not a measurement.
{"formula": "Bi2Te2S", "space_group": "R-3m", "property": "point defect", "of": {"defect": "S on Bi's site"}, "method": {"name": "DD-RSH-CAM supercell at one k-point, with the atoms held where r²SCAN+rVV10 left them after a search in PBEsol, and corrected for its size", "program": "VASP 6.6.1, with our DFT code for the band gap and the permittivities, our DFT code for the step to the valence-band top, and pydefect 0.10.1 for the correction", "known_error": "This sort of defect wasn't checked systematically, but donors' levels deeper than 0.1 eV were 0.4 eV from measured ones on average, and anion vacancies' 0.2 eV. Any check of this hybrid's levels against measurement, here or in the notes, used r²SCAN's step from the supercell's highest filled level to the valence-band top. None was repeated with the hybrid's own step, which is used here. That step is calculated in our DFT code, and is taken to be the same in VASP."}, "notes": ["Charges from +1 to −1 were calculated, in a supercell of 50 atoms whose images lie 11.3 Å apart. There, at one mean-value k-point, away from Γ, VASP relaxed eight defect structures with PBEsol, and then, with r²SCAN+rVV10, the best at each charge that the defect held. A relaxation stops, often at its first step in the second functional, once it is predicted to gain under 4 meV more in the first or 8 meV in the second, and that gain is counted. One that runs out of steps may have up to 50 meV left. The size correction (after Kumagai and Oba) uses a static permittivity of 16 to 84 by axis.", "The remaining notes are on the crystal's structure and ground state.", "The ground state's two gaps alone don't show whether spin–orbit coupling has inverted the bands.", "Without spin–orbit coupling, the gap in r²SCAN+rVV10 of a compound of Pb, Bi or Po can be far wider than the real one, as it is in PbTe and Bi₂Te₃.", "With spin–orbit coupling a gap in r²SCAN+rVV10 is usually too narrow, unless the bands are inverted, so it needn't be nearer the real one than the gap without."], "caution": "Some of these results are doubtful; see the notes after them.", "values": {"host_band_gap_eV": 0.65, "stable_charges": [1, 0, -1], "transition_levels": [{"charges": "+1/0", "above_valence_band_eV": 0.2, "below_conduction_band_eV": 0.45}, {"charges": "0/-1", "above_valence_band_eV": 0.28, "below_conduction_band_eV": 0.37}]}, "structure": {"cell": {"a": 4.256, "c": 30.538}, "sites": [["Bi", "6c", 0, 0, 0.3901], ["Te", "6c", 0, 0, 0.2185], ["S", "3a", 0, 0, 0]], "relaxed_in": "r²SCAN+rVV10", "starting_structure": "a measured one from the Crystallography Open Database"}, "ground_state": {"method": "r²SCAN+rVV10", "program": "our DFT code", "energy_above_hull_meV_per_atom": 0, "magnetic_order": "none"}, "notes_on_the_results": {"notes": ["VASP then ran DD-RSH-CAM on three of the defect's structures and on the perfect cell, with the atoms held. Those are the states that were stable in r²SCAN or might become so, and the hybrid hasn't tested any other charge. The valence-band top is the perfect cell's highest level, moved by DD-RSH-CAM's own step from its k-point to the true top, and the gap of 0.7 eV is DD-RSH-CAM's by our DFT code. These values leave out spin–orbit coupling, which narrows the ground state's gap by 0.41 eV. The step from the perfect cell's highest filled level to the valence-band top is 0.27 eV, by two DD-RSH-CAM runs in our DFT code on r²SCAN+rVV10's structures: the perfect supercell at its one k-point, and the crystal's own cell on a k-mesh. Having only one k-point shifts that level, usually downwards through the exact exchange, and counting the step from it cancels that error. DD-RSH-CAM's share of exact exchange falls from 100% at short range to 6% at long range, which is the inverse of the crystal's electronic permittivity, and is half way between at 0.4 Å.", "As the Fermi level rises through the gap, the defect's charge goes from +1 to 0, then −1. (+1/0) lies 0.20 eV above the valence-band top and 0.45 eV below the conduction-band bottom. (0/−1) lies 0.28 eV above the valence-band top and 0.37 eV below the conduction-band bottom.", "Counting from the valence-band top, the study from r²SCAN+rVV10's energies, in HSE06's gap of 0.8 eV, has (+1/0) at 0.23 eV; (0/−1) at 0.41 eV. That puts (+1/0) 0.56 eV and (0/−1) 0.37 eV below HSE06's conduction-band bottom. Not all of that study's levels are settled.", "At a charge of +1, it has 3 Te at 2.51 to 2.58 Å, where Bi had 3 S at 3.01 Å and 3 Te at 3.03 Å, and lies 0.7 Å off the site. At a charge of 0, with one unpaired electron and 54% of the atoms' spin on one Te, it has 3 Te at 2.46 to 3.08 Å, where Bi had 3 S at 3.01 Å and 3 Te at 3.03 Å, and lies 0.7 Å off the site. At a charge of −1, it has 2 Te at 2.44 Å, where Bi had 3 S at 3.01 Å and 3 Te at 3.03 Å, and lies 0.7 Å off the site.", "Not every starting structure settled in the search for a distortion that traps an electron at a charge of +1, so a lower state at a charge of 0 may have been missed.", "Places off the site weren't searched at a charge of +1, and so small an ion may lie lower at one. Only the nearest neighbours are listed, so longer bonds may be left out.", "The charge 0 is stable by only 0.04 eV, which is within this method's error, so it may not be stable at all.", "The remaining notes are on the crystal's structure and ground state.", "Learned potentials relaxed some other structures of this formula and put them higher, and DFT didn't calculate them, so one may still be lower."]}, "run_times": {"this_property": ["Our DFT code, r²SCAN DFPT permittivity and Born charges with their ground state (5 atoms, 338 k-points, further k-points of its own for the field's response): 23 s on 16 vCPUs (AMD EPYC).", "Our DFT code, RPA@r²SCAN dielectric matrix at one q-point with its ground state (5 atoms, 4 k-points, 666 empty bands, 150 eV screening cutoff): 8 s on 16 vCPUs (AMD EPYC).", "Our DFT code, DD-RSH-CAM single point (5 atoms, 100 k-points): 17 s on 16 vCPUs (AMD EPYC).", "Our DFT code, DD-RSH-CAM's screened stand-in single point with band energies (5 atoms, 100 k-points, bands at 3 k-points): 55 s on 16 vCPUs (AMD EPYC).", "Our DFT code, r²SCAN single point, 2 runs (5 atoms): 3 s (64 k-points) and 5 s (338 k-points) on 4 vCPUs (AMD EPYC).", "Our DFT code, r²SCAN single point with band energies, 3 runs (5 atoms): from 3 s (169 k-points, bands at 3 k-points) to 6 s (169 k-points, bands at 88 k-points) on 4 vCPUs, summing to 14 s.", "Our DFT code, HSE06 single point with band energies (5 atoms, 100 k-points, bands at 3 k-points): 28 s on 16 vCPUs (AMD EPYC).", "Our DFT code, r²SCAN DFPT Γ-point phonons, permittivity and Born charges with their ground state (5 atoms, 338 k-points, further k-points of its own for the field's response): 2.3 min on 4 vCPUs (Intel Xeon 6975P-C).", "pydefect, finite-size charge corrections, 9 runs: 2 to 3 s each on 4 vCPUs, summing to 21 s.", "Our DFT code, DD-RSH-CAM single point of the perfect supercell for the step to the valence-band top (50 atoms, 1 k-point): 22 s on 16 vCPUs (Intel Xeon).", "Our DFT code, DD-RSH-CAM single point with band edges for the step to the valence-band top (5 atoms, 147 k-points): 11 s on 16 vCPUs (Intel Xeon).", "Its runs, timed or not, include those on the perfect crystal, and the semilocal search for the defect's structures."]}}